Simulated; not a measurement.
{"formula": "RbPt2S3", "space_group": "R-3m", "property": "band gap", "method": {"name": "HSE06, without phonons or spin–orbit coupling, but for the values that name the coupling", "program": "dft", "known_error": "In our tests on nine compounds of Pd, Pt or Ir without moments, none an oxide, fluoride or chloride, HSE06 missed the measured gap by 0.3 eV on average, either way."}, "notes": ["The change that spin–orbit coupling makes to the gap is from HSE06 made self-consistent with it.", "Coordinates of k are in the reciprocal axes of the conventional cell."], "structure": {"cell": {"a": 7.096, "c": 20.192}, "sites": [["Rb", "6c", 0, 0, 0.194], ["Pt", "3a", 0, 0, 0], ["Pt", "9e", 0.5, 0, 0], ["S", "18h", 0.1628, 0.8372, 0.6086]], "relaxed_in": "r²SCAN", "starting_structure": "a calculated one from the Materials Cloud three-dimensional crystals database, as copied in the data set Massive Atomic Diversity"}, "values": {"band_gap_eV": 2.17, "gap_type": "direct", "valence_top_at": "zone-boundary point k = (0, 0.5, 1)", "conduction_bottom_at": "zone-boundary point k = (0, 0.5, 1)", "least_direct_gap_eV": 2.17, "band_gap_with_spin_orbit_eV": 2.07, "least_direct_gap_with_spin_orbit_eV": 2.07}, "ground_state": {"method": "r²SCAN", "program": "dft", "energy_above_hull_meV_per_atom": 0, "band_gap_eV": 1.45, "band_gap_with_spin_orbit_eV": 1.35, "magnetic_order": "none"}, "notes_on_the_results": {"notes": ["The valence bands are as high at a point near k = (0.23, 0.23, 1.5), to within 0.01 eV."]}, "run_times": {"this_property": ["HSE06 single point with band energies, 2 runs (12 atoms, bands at 1 k-point): 14 s (16 k-points) and 31 s (4×4×4 k-mesh) on 16 vCPUs (AMD EPYC).", "HSE06+SOC single point with band energies (12 atoms, 16 k-points, bands at 1 k-point): 1.7 min on 16 vCPUs (AMD EPYC).", "Together these used 39 vCPU-minutes."]}}